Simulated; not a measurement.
{"formula": "BaCoOS", "space_group": "Cmcm", "property": "lattice thermal conductivity", "of": {"temperature_K": 300}, "method": {"name": "the phonons' Boltzmann equation with three-phonon, four-phonon and isotope scattering but none by spins, and wave-like tunnelling between branches, on forces from r²SCAN", "program": "The DFT code, phono3py 4.13 and FourPhonon 1.3, with our own scripts for the force constants", "known_error": "In our test of r²SCAN near 300 K on 44 crystals that are bonded in three dimensions, it lay typically 13% above single crystals' measured values and 50% above polycrystals', and one in ten was off by a factor of 2. None of those was a metal or a magnet, or held hydrogen."}, "notes": ["The crystal is taken as perfectly ordered, and any mixing of its elements on one kind of site, as in a solid solution, would usually lower the conductivity, and greatly if their masses differ widely.", "The conductivity is a mean over directions, for the perfect lattice as it is at 0 K, whether or not that survives to this temperature.", "The force constants were fitted to the forces in 68 randomly displaced supercells, with Born charges found by perturbation theory with PBEsol+U, on the crystal as relaxed in that, with a U of 3.32 eV on Co.", "The strongest bonds set the cubic forces' share, which says little of a loosely held atom.", "The carriers' medians are weighted by the heat that each mode carries, and that of the free path needn't be the product of the other two. These medians follow whichever modes still carry the heat, so more scattering can raise them.", "Branches are counted from the lowest at each wavevector.", "The phonons' mesh has 1,350 wavevectors, and a listed mode's share of the heat is that of all its equivalent wavevectors together. The modes nearest Γ also stand for the longer waves that the mesh misses, so their shares, and those of the lowest frequencies, depend on the mesh.", "Tunnelling between branches is in the conductivity, and is left out of the shares of the heat and of the medians.", "The heat capacity and the diffusivity too are the vibrations' alone.", "Wavevectors q are in the reciprocal axes of the conventional cell. After ≡ comes the shortest equivalent one.", "The remaining notes are on the crystal's structure and ground state.", "r²SCAN can choose the wrong magnetic order, or give one to a crystal that really has none.", "r²SCAN puts the magnetic metals Cr, Fe and Co too low in energy beside many of their compounds, so this crystal's energy above the hull may be too high."], "caution": "The crystal's structure or ground state is in some doubt; see the notes after the results.", "values": {"conductivity_W_per_m_K": 3.6, "conductivity_by_axis_W_per_m_K": {"a": 3.5, "b": 2.9, "c": 4.3}, "isotopically_pure_conductivity_W_per_m_K": 3.6, "conductivity_in_100_nm_grains_W_per_m_K": 2.5, "conductivity_by_axis_within_one_100_nm_grain_W_per_m_K": {"a": 2.5, "b": 1.8, "c": 3.2}, "frequency_below_which_heat_is_carried_in_100_nm_grains_cm-1": {"50%": 63, "90%": 217}, "percent_of_heat_by_the_lowest_three_branches_in_100_nm_grains": 66, "lattice_thermal_diffusivity_mm2_per_s": 1.8, "isochoric_heat_capacity_MJ_per_m3_K": 1.95, "heat_carriers": {"median_free_path_nm": 24, "median_speed_km_per_s": 2.3, "median_lifetime_ps": 9.1, "percent_of_heat_capacity_that_carries_half_the_heat": 1.2}, "frequency_below_which_heat_is_carried_cm-1": {"50%": 49, "90%": 175}, "percent_of_heat_by_frequency_cm-1": {"0 to 50": 50, "50 to 100": 32, "100 to 150": 7, "150 to 200": 3, "200 to 250": 3, "250 to 300": 2, "over 300": 3}, "percent_of_heat_by_branch": {"1": 28, "2": 25, "3": 23, "4": 2, "5": 3, "6": 1, "7 to 24": 17}, "modes_that_carry_the_most_heat": [{"branch": 1, "at": "q = (1/15, 1/5, 0)", "equivalent_wavevectors": 4, "frequency_cm-1": 17, "speed_km_per_s": 2.2, "lifetime_ps": 190, "percent_of_heat": 3.4}, {"branch": 3, "at": "q = (0, 1/5, 0)", "equivalent_wavevectors": 2, "frequency_cm-1": 23, "speed_km_per_s": 4.3, "lifetime_ps": 84, "percent_of_heat": 3.0}, {"branch": 3, "at": "q = (0, 1/5, 1/9)", "equivalent_wavevectors": 4, "frequency_cm-1": 37, "speed_km_per_s": 4.6, "lifetime_ps": 30, "percent_of_heat": 2.4}, {"branch": 3, "at": "q = (1/15, 0, 0)", "equivalent_wavevectors": 2, "frequency_cm-1": 27, "speed_km_per_s": 4.8, "lifetime_ps": 47, "percent_of_heat": 2.2}, {"branch": 3, "at": "q = (0, 0, 1/9)", "equivalent_wavevectors": 2, "frequency_cm-1": 32, "speed_km_per_s": 5.0, "lifetime_ps": 35, "percent_of_heat": 2.1}, {"branch": 1, "at": "q = (1/15, 1/5, 1/9)", "equivalent_wavevectors": 8, "frequency_cm-1": 22, "speed_km_per_s": 2.2, "lifetime_ps": 61, "percent_of_heat": 2.0}, {"branch": 2, "at": "q = (0, 0, 1/9)", "equivalent_wavevectors": 2, "frequency_cm-1": 15, "speed_km_per_s": 2.4, "lifetime_ps": 140, "percent_of_heat": 1.9}, {"branch": 1, "at": "q = (0, 1/5, 0)", "equivalent_wavevectors": 2, "frequency_cm-1": 12, "speed_km_per_s": 2.2, "lifetime_ps": 180, "percent_of_heat": 1.7}], "heat_capacity_weighted_anharmonic_linewidth_percent_of_frequency": 2.7, "cubic_forces_at_classical_thermal_displacements_percent_of_harmonic": 21, "four_phonon_percent_of_heat_carrying_phonons_scattering": 8, "tunnelling_percent_of_conductivity": 4}, "structure": {"cell": {"a": 3.961, "b": 12.708, "c": 6.089}, "sites": [["Ba", "4c", 0, 0.386, 0.25], ["Co", "4c", 0, 0.0939, 0.25], ["O", "4a", 0, 0, 0], ["S", "4c", 0, 0.6874, 0.25]], "relaxed_in": "r²SCAN", "starting_structure": "a calculated one from the Materials Project"}, "ground_state": {"method": "r²SCAN", "program": "dft", "energy_above_hull_meV_per_atom": 15, "magnetic_order": "antiferromagnetic"}, "notes_on_the_results": {"notes": ["The forces are those of the antiferromagnetic state that was calculated, at 0 K. Its spins then have less symmetry than the crystal, so the fit averages the force constants over their domains, and misses the harmonic forces by 0.3%. Heat that the spins carry is left out, and so is their scattering of phonons. That scattering would lower the lattice's part, above all where the spins are disordered. In our test at 300 K, MnF₂, MnO and MnTe, and NiO and Fe₂O₃ with a U, came out at 0.7 to 1.4 times their measured conductivities, but Cr₂O₃ at 3.4 times.", "The conductivity would be 9% higher without four-phonon scattering, and unchanged in the relaxation-time approximation.", "Our own correction for the longest sound waves, which phono3py's mesh samples poorly, gives 11% of the conductivity.", "The grains' walls are taken to scatter every phonon. The conductivity in grains includes 0.15 W/(m K) of tunnelling, which was calculated again with the walls' scattering added to the modes' widths. The values by axis within one grain include tunnelling.", "Tunnelling isn't calculated again for the mean values without four-phonon scattering and with one isotope of each element, but is held at 0.15 W/(m K).", "By the fitted force constants, the lowest optical mode at Γ is 72 cm⁻¹, moving the atoms mostly along a, with 96% of its kinetic energy on Ba; and the lowest mode of the waves that double the cell, at the zone-boundary point q = (1, 0, 0) ≡ (0, 1, 0), is 46 cm⁻¹, moving the atoms mostly along c, with 51% of its kinetic energy on Ba, 32% on Co and 11% on O. A mode can be low because its atoms are heavy, so these shares needn't show which atom is held most loosely.", "A separate calculation of its harmonic spectrum, by frozen waves, found no imaginary mode at its own wavevectors.", "The remaining notes are on the crystal's structure and ground state.", "Without a U, the gap in r²SCAN of a compound with moments on an open d shell can be several times too narrow."]}, "run_times": {"this_property": ["Drawing of randomly displaced supercells: 2 s on 4 vCPUs (AMD EPYC).", "r²SCAN single point, 72 runs (spin-polarised): from 18 s (48 atoms, 6 k-points) to 1.8 min (80 atoms, 12 k-points) on 16 vCPUs (AMD EPYC), summing to 57 min.", "PBEsol+U single point, 4 runs (16 atoms, spin-polarised): from 9 s (3×3×3 k-mesh, light settings) to 13 s (36 k-points) on 4 vCPUs (AMD EPYC), summing to 43 s.", "PBEsol+U single point (16 atoms, 120 k-points, spin-polarised): 14 s on 16 vCPUs (AMD EPYC).", "PBEsol+U search for the lowest filling of the orbitals, 2 runs (16 atoms, 12 k-points, spin-polarised, light settings): 6 to 24 s each on 4 vCPUs (AMD EPYC).", "PBEsol+U relaxation (16 atoms, 36 k-points, spin-polarised, 6 steps): 12 s on 16 vCPUs (AMD EPYC).", "PBEsol+U single point with band energies, 3 runs (16 atoms, 120 k-points, spin-polarised): from 14 s (bands at 15 k-points) to 24 s (bands at 97 k-points) on 16 vCPUs (AMD EPYC), summing to 60 s.", "PBEsol+U DFPT permittivity and Born charges with their ground state (16 atoms, 60 k-points, 144-point k-mesh for the field's response in a reduced basis, spin-polarised): 3.5 min on 16 vCPUs (AMD EPYC).", "phono3py and FourPhonon, phonon Boltzmann transport with three-phonon scattering and randomly sampled four-phonon processes, after a fit of force constants to given forces (8 atoms, 1,350 three-phonon q-points): 3.1 min on 16 vCPUs (AMD EPYC).", "Together these used 17 vCPU-hours."]}}